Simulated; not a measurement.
{"formula": "SrCu2S2", "space_group": "Fddd", "property": "Bader charges", "method": {"name": "r²SCAN, with Bader's analysis of the density", "program": "our DFT code", "known_error": "In our tests on over 100 crystals, our DFT code's and VASP's mean charges of an element differed by 0.01 e in the median, and by about 0.3 e at most, in perchlorates, where our DFT code's match a calculation with all the electrons."}, "notes": ["A Bader charge is not an oxidation state: in a salt it's usually smaller, and in an alloy it also counts how the atoms share the space.", "Our own script averages the atoms' charges, and gives any maximum of the density on a bond between two like atoms of a non-metal or metalloid to those atoms.", "The remaining notes are on the crystal's structure and ground state.", "r²SCAN puts Cu's and Ag's filled d levels too high, so such a compound's gap is typically 0.6 to 1.1 eV too narrow, and can close."], "caution": "The crystal's structure or ground state is in some doubt; see the notes after the results.", "structure": {"origin_choice": 2, "cell": {"a": 7.797, "b": 9.627, "c": 10.077}, "sites": [["Sr", "8a", 0.125, 0.125, 0.125], ["Cu", "16f", 0.125, 0.4968, 0.125], ["S", "16g", 0.125, 0.125, 0.4177]], "relaxed_in": "r²SCAN", "starting_structure": "a calculated one from the Alexandria database"}, "values": {"mean_charges_e": {"Sr": 1.5, "Cu": 0.43, "S": -1.18}, "mean_basin_volumes_Å3": {"Sr": 18.9, "Cu": 13.5, "S": 24.4}}, "ground_state": {"method": "r²SCAN", "program": "our DFT code", "energy_above_hull_meV_per_atom": 82, "magnetic_order": "none"}, "notes_on_the_results": {"notes": ["The remaining notes are on the crystal's structure and ground state.", "Another structure of this formula, one built by analogy in space group Pnma, lies 71 meV per atom below the crystal."]}, "run_times": {"this_property": ["Our DFT code, r²SCAN single point with Bader charges (10 atoms, 6×6×6 k-mesh): 25 s on 4 vCPUs (Intel Xeon)."]}}